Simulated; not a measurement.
{"formula": "CuCrSe2", "space_group": "R3m", "property": "vacancy", "of": {"defect": "Cu vacancy", "charge": 0}, "method": {"name": "r²SCAN supercell, relaxed in a fixed cell", "program": "dft", "known_error": "In 25 pure metals the vacancy's energy was 0.3 eV from the measured one on average and up to 1.1 eV off, and five vacancies other than O's in compounds with a gap were 0.2 to 1.1 eV too low; no alloy or metallic compound was checked, and of magnetic compounds only two oxides, whose O vacancies were 0.3 and 0.9 eV too high."}, "notes": ["It is in an antiferromagnetic supercell of 72 atoms that repeats every 11.2 Å.", "This functional tends to spread holes that may really be localised, with a distortion and a deep level, and no starting structure was made to localise a single one.", "Only the neutral defect was calculated, though in a crystal with a gap a charged one may cost less.", "The remaining notes are on the crystal's structure and ground state.", "r²SCAN can choose the wrong magnetic order, or give one to a crystal that really has none."], "caution": "Some of these results are doubtful; see the notes after them.", "structure": {"cell": {"a": 3.725, "c": 19.067}, "sites": [["Cu", "3a", 0, 0, 0], ["Cr", "3a", 0, 0, 0.1434], ["Se", "3a", 0, 0, 0.397], ["Se", "3a", 0, 0, 0.8783]], "relaxed_in": "r²SCAN", "starting_structure": "a measured one from the Crystallography Open Database"}, "values": {"formation_energy_with_its_atom_put_in_its_element_eV": -0.24, "the_same_with_no_atom_moved_eV": -0.14, "element_as": "fcc Cu (space group Fm-3m)", "change_of_net_moment_muB": null}, "ground_state": {"method": "r²SCAN", "program": "dft", "energy_above_hull_meV_per_atom": 37, "magnetic_order": "antiferromagnetic"}, "notes_on_the_results": {"notes": ["Since its energy is below zero, the perfect crystal would give up some Cu to the element.", "Relaxing moves the nearest atoms: 4 Se by 0.01 Å inwards on average; 1 Cr by 0.08 Å inwards.", "It has a net moment of 0.09 μB. This cell's electrons don't divide between the spins in whole numbers, as a lone defect's would, so its moment is unsure. The crystal's gap in r²SCAN is 0.38 eV, and the vacancy leaves 1.0 holes in the valence band or near it. Electrons or holes crowd the band of so small a cell, and an estimate of that, 0.12 eV, has been taken off the energy. Even so, the vacancy's energy can lie 0.5 eV from a lone one's.", "A learned potential (PET-OMat) gave DFT its first guess. It also pushed the atoms around this vacancy to look for other minima, and the lowest that it reached in that way led DFT to a higher form. Also relaxed: the same site from a pushed guess, 0.02 eV higher (its largest move is Cu's 2.30 Å and its shortest new contact is Cu–Se at 2.43 Å).", "The remaining notes are on the crystal's structure and ground state.", "Learned potentials relaxed some other structures of this formula and put them higher, and DFT didn't calculate them, so one may still be lower.", "Without a U, the gap in r²SCAN of a compound with moments on an open d shell can be several times too narrow."]}, "run_times": {"this_property": ["The learned potential PET-OMat, relaxations of a supercell with a vacancy (71 atoms, 1 defect position): 27 s on 16 vCPUs (Intel Xeon).", "r²SCAN relaxation in a fixed cell, 3 runs (9 k-points, spin-polarised, 4 steps): from 2.8 min to 4.5 min (both of those: 71 atoms) on 16 vCPUs (Intel Xeon), summing to 10 min.", "r²SCAN single point, 5 runs (71 atoms, spin-polarised): from 83 s (9 k-points) to 9.3 min (36 k-points) on 16 vCPUs (Intel Xeon), summing to 20 min.", "r²SCAN single point, 2 runs (8 atoms, spin-polarised): 25 s (81 k-points) and 66 s (324 k-points) on 4 vCPUs (Intel Xeon).", "Together these used 8.5 vCPU-hours.", "Its runs, timed or not, include those on the perfect crystal, but not any shared ones behind its element's energy."]}}